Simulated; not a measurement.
{"series": "The ions of GeMe₄₋ₙ(SiH3)ₙ, in the gas", "what_changes": "the number of Me ligands that SiH3 replaces, n", "about": "These values are gathered from the members' own records, and the series may have further members that aren't given here. A pair of members is compared in the methods that have both. The methods disagree on it if two put it in opposite orders, each by more than any stated margin, and it's otherwise too close to tell if one is within that margin. Signs are counted likewise. A percentage is null where the mean size is within the margin. Agreement between methods doesn't show that they're right.", "quantities": [{"quantity": "the vertical ionisation energy, in eV", "methods_and_checks": ["Single points in PySCF, in a triple-zeta basis with diffuse functions (quadruple zeta for CCSD(T)), on ωB97X-D3(BJ) structures, with a shared spin–orbit shift and, unless the value is vertical, zero-point energy. A member may never have been made. The check that follows covers only the members that are marked as within it. On 58 measured vertical ionisation energies of main-group molecules (all closed-shell, and mostly halides, hydrides and organics), ωB97M-V is off by a mean of 0.14 eV (1.3%), which passes the limit of 3% that was set beforehand, as do its trends."], "members": [{"member": "GeMe4", "ωB97M-V": 10.07, "PBE0-D3(BJ)": 9.83, "r²SCAN-D4": 9.64, "B2GP-PLYP-D3(BJ)": 10.06, "CCSD(T)": 10.24}, {"member": "GeMe3(SiH3)", "ωB97M-V": 9.43, "PBE0-D3(BJ)": 9.25, "r²SCAN-D4": 9.15, "B2GP-PLYP-D3(BJ)": 9.37, "CCSD(T)": 9.51}, {"member": "Ge(SiH3)4", "note": "It's within the check.", "ωB97M-V": 9.52, "PBE0-D3(BJ)": 9.37, "r²SCAN-D4": 9.27, "B2GP-PLYP-D3(BJ)": 9.53, "CCSD(T)": 9.67}], "agreement": {"margin": 0.05, "all methods": {"on_each_member's_sign": {"agree": 3, "disagree": 0}, "on_each_pair's_order": {"agree": 3, "disagree": 0}}, "PBE0-D3(BJ) against ωB97M-V": {"on_each_member's_sign": {"agree": 3, "disagree": 0}, "on_each_pair's_order": {"agree": 3, "disagree": 0}, "mean_difference": -0.19, "mean_absolute_difference_as_percent_of_the_mean_size": 2.0, "mean_absolute_difference_in_changes_between_members_as_percent_of_their_mean_size": 14.1}, "r²SCAN-D4 against ωB97M-V": {"on_each_member's_sign": {"agree": 3, "disagree": 0}, "on_each_pair's_order": {"agree": 3, "disagree": 0}, "mean_difference": -0.32, "mean_absolute_difference_as_percent_of_the_mean_size": 3.3, "mean_absolute_difference_in_changes_between_members_as_percent_of_their_mean_size": 28.1}, "B2GP-PLYP-D3(BJ) against ωB97M-V": {"on_each_member's_sign": {"agree": 3, "disagree": 0}, "on_each_pair's_order": {"agree": 3, "disagree": 0}, "mean_difference": -0.02, "mean_absolute_difference_as_percent_of_the_mean_size": 0.3, "mean_absolute_difference_in_changes_between_members_as_percent_of_their_mean_size": 10.9}, "CCSD(T) against ωB97M-V": {"on_each_member's_sign": {"agree": 3, "disagree": 0}, "on_each_pair's_order": {"agree": 3, "disagree": 0}, "mean_difference": 0.133, "mean_absolute_difference_as_percent_of_the_mean_size": 1.4, "mean_absolute_difference_in_changes_between_members_as_percent_of_their_mean_size": 14.1}}}, {"quantity": "the adiabatic ionisation energy, in eV", "methods_and_checks": ["Single points in PySCF, in a triple-zeta basis with diffuse functions (quadruple zeta for CCSD(T)), on ωB97X-D3(BJ) structures, with a shared spin–orbit shift and, unless the value is vertical, zero-point energy. A member may never have been made. Each ion has the lowest form that any start reached. Other isomers weren't searched for, and may lie lower. The check that follows covers only the members that are marked as within it. On 34 measured adiabatic ionisation energies of main-group molecules (mostly small hydrides, halides and alkyls, and none of Ga, In, Sn or Zn), ωB97M-V is off by a mean of 0.16 eV (1.6%), which passes the limit of 3% that was set beforehand, as do its trends."], "members": [{"member": "GeMe4", "ωB97M-V": 8.99, "PBE0-D3(BJ)": 8.87, "r²SCAN-D4": 8.77, "B2GP-PLYP-D3(BJ)": 8.97, "CCSD(T)": 9.11}, {"member": "GeMe3(SiH3)", "ωB97M-V": 8.51, "PBE0-D3(BJ)": 8.35, "r²SCAN-D4": 8.31, "B2GP-PLYP-D3(BJ)": 8.44, "CCSD(T)": 8.57}, {"member": "Ge(SiH3)4", "ωB97M-V": 8.62, "PBE0-D3(BJ)": 8.55, "r²SCAN-D4": 8.53, "B2GP-PLYP-D3(BJ)": 8.64, "CCSD(T)": 8.77}], "agreement": {"margin": 0.05, "all methods": {"on_each_member's_sign": {"agree": 3, "disagree": 0}, "on_each_pair's_order": {"agree": 3, "disagree": 0}}, "PBE0-D3(BJ) against ωB97M-V": {"on_each_member's_sign": {"agree": 3, "disagree": 0}, "on_each_pair's_order": {"agree": 3, "disagree": 0}, "mean_difference": -0.117, "mean_absolute_difference_as_percent_of_the_mean_size": 1.3, "mean_absolute_difference_in_changes_between_members_as_percent_of_their_mean_size": 18.8}, "r²SCAN-D4 against ωB97M-V": {"on_each_member's_sign": {"agree": 3, "disagree": 0}, "on_each_pair's_order": {"agree": 3, "disagree": 0}, "mean_difference": -0.17, "mean_absolute_difference_as_percent_of_the_mean_size": 2.0, "mean_absolute_difference_in_changes_between_members_as_percent_of_their_mean_size": 27.1}, "B2GP-PLYP-D3(BJ) against ωB97M-V": {"on_each_member's_sign": {"agree": 3, "disagree": 0}, "on_each_pair's_order": {"agree": 3, "disagree": 0}, "mean_difference": -0.0233, "mean_absolute_difference_as_percent_of_the_mean_size": 0.4, "mean_absolute_difference_in_changes_between_members_as_percent_of_their_mean_size": 18.8}, "CCSD(T) against ωB97M-V": {"on_each_member's_sign": {"agree": 3, "disagree": 0}, "on_each_pair's_order": {"agree": 3, "disagree": 0}, "mean_difference": 0.11, "mean_absolute_difference_as_percent_of_the_mean_size": 1.3, "mean_absolute_difference_in_changes_between_members_as_percent_of_their_mean_size": 18.7}}}, {"quantity": "the peak of the total cross section for ionisation by electrons, in Å²", "methods_and_checks": ["The binary-encounter-Bethe (BEB) model, on PySCF's Hartree–Fock orbitals with its threshold moved to DFT's ionisation energy, or on G₀W₀'s levels from ωB97X-D3(BJ). Both have core potentials beyond Ne. On 13 measured peak cross sections of main-group molecules (etchants, CO2 and halides of Si, Ga, Ge and Sn), BEB on Hartree–Fock's levels is off by a mean of 1.54 Å² (20.6%), and it misses the limits that were set beforehand (20% in values, 50% in their differences, and 85% of those with the right sign). On those 13, BEB on G₀W₀'s levels is off by 22.7%, and misses the limits too. On 7 more (alcohols, oxides of nitrogen and C2H2), which are too few to judge, the two are off by 12.5% and 20.6%, or 16.1% and 19.5% with a rough value for SiMe4."], "members": [{"member": "GeMe4", "BEB on Hartree–Fock's levels": 15.8, "BEB on G₀W₀'s levels": 16.8}, {"member": "GeMe3(SiH3)", "BEB on Hartree–Fock's levels": 16.7, "BEB on G₀W₀'s levels": 18.4}, {"member": "Ge(SiH3)4", "BEB on Hartree–Fock's levels": 21.7, "BEB on G₀W₀'s levels": 23.1}], "agreement": {"BEB on G₀W₀'s levels against BEB on Hartree–Fock's levels": {"on_each_member's_sign": {"agree": 3, "disagree": 0}, "on_each_pair's_order": {"agree": 3, "disagree": 0}, "mean_difference": 1.37, "mean_absolute_difference_as_percent_of_the_mean_size": 7.6, "mean_absolute_difference_in_changes_between_members_as_percent_of_their_mean_size": 11.9}}}, {"quantity": "the mean static electronic polarisability, in Å³", "methods_and_checks": ["ωB97M-V without its VV10 term, in PySCF, with all electrons in x2c-TZVPPall and diffuse functions. The polarisability is the electronic part alone, from the dipole in small static fields. The check that follows covers only the members that are marked as within it. On 16 measured polarisabilities (of hydrides, halides, three metallocenes and OsO4), ωB97M-V is off by a mean of 0.31 Å³ (3.6%), which passes the limit of 6% that was set beforehand, as do its trends."], "members": [{"member": "GeMe4", "ωB97M-V": 12.4}, {"member": "GeMe3(SiH3)", "ωB97M-V": 15.2}, {"member": "Ge(SiH3)4", "ωB97M-V": 23.6}]}]}